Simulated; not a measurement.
{"formula": "Rh4PdPt4", "space_group": "I4/mmm", "property": "optical response and colour of a metal", "method": {"name": "r²SCAN", "program": "dft", "known_error": "In our tests on 21 metals, its reflectance near 633 nm missed the measured one by 4 percentage points in the median, but by 19 to 28 in copper, TiN and AuAl₂, and in an earlier test by 38 in VN."}, "notes": ["The spectrum is that of independent particles, without local fields or spin–orbit coupling. The free electrons' damping isn't calculated, but taken as 0.1 eV. The transitions between bands are smeared by 0.1 eV, and their lifetimes, which would smooth peaks and dips, are left out.", "A reflectance is a flat surface's at normal incidence, and the colour is that of its mirror reflection in daylight. They and ε are means over polarisations. The film is free-standing and has that mean ε, and the sunlight is AM1.5G. The sphere is far smaller than the wavelength, and a value for a range is a mean over photon energy.", "These are the figures of the magnetic order that is given, and can change much with that order. The plasma energy and colour can be far off if the moments are false.", "The lowest plasmon is taken as the first energy at which ε₁ rises through zero with an ε₂ under 2, or under 5 if that zero is sharp.", "The remaining notes are on the crystal's structure and ground state.", "The magnetic orders were compared without spin–orbit coupling, which is strong on Rh, and can change which is lowest.", "r²SCAN can give a metal moments that are too large, or that the real one lacks, and can choose the wrong order."], "structure": {"cell": {"a": 8.254, "c": 3.885}, "sites": [["Rh", "8h", 0.3327, 0.3327, 0], ["Pd", "2a", 0, 0, 0], ["Pt", "8i", 0.3294, 0, 0]], "relaxed_in": "r²SCAN", "starting_structure": "a calculated one from the Alexandria database"}, "values": {"unscreened_plasma_energy_of_free_electrons_eV": 6.27, "least_unscreened_plasma_energy_over_polarisations_eV": 6.16, "polarisation_of_plasmon_and_onset": "none, as they are those of the mean ε", "lowest_plasmon_eV": null, "interband_onset_eV": null, "reflectance_percent": {"450 nm": 72, "550 nm": 77, "633 nm": 78, "650 nm": 78}, "permittivity_at_633_nm": {"ε1": -26, "ε2": 28}, "interband_ε2": {"0.5 eV": 172, "0.75 eV": 112, "1 eV": 69, "1.25 eV": 53, "1.5 eV": 42, "2 eV": 27, "3 eV": 14, "5 eV": 4.4}, "plasmonic_quality_−ε1/ε2_at_633_nm": 0.93, "colour_CIELAB": {"L*": 90, "a*": 0, "b*": 3, "C*": 3}, "sunlight_absorbed_by_an_opaque_piece_percent": 21, "daylight_through_a_10_nm_film_percent": 14, "width_of_hyperbolic_range_eV": 0.0, "absorption_of_a_small_sphere_in_water_um2_per_um3": {"400 to 700 nm": 8.9, "700 to 1350 nm": 1.9}, "mean_interband_ε2_from_800_to_2500_nm": 82}, "ground_state": {"method": "r²SCAN", "program": "dft", "energy_above_hull_meV_per_atom": 25, "magnetic_order": "ferromagnetic"}, "notes_on_the_results": {"notes": ["The free electrons' plasma energy is 6.27 eV (6.2 across c and 6.5 along c). The mean ε₁ first rises through zero at 7.97 eV, but with an ε₂ of 2.8 that is too damped to count as a plasmon. With such a loss a zero counts only if its width is under a fifth of its energy, and this one's width is 7.51 eV. The mean ε has no plasmon up to 24 eV.", "The mean ε₂ of the transitions between bands is already over 1 at 0.3 eV, the lowest energy that is looked at, so no onset is given.", "The absorption of a small sphere of it in water has no strong, clear peak between 0.5 and 5 eV, but rises to 117 μm² per μm³ by 5 eV. The sphere's plasmon needs ε₁ near −3.5 and a small ε₂.", "From 7.93 eV to 8 eV, the highest that is looked at, ε₁ is negative for one polarisation and positive for another. But to count as hyperbolic it has to be larger in size than ε₂ in both, and no such range is 0.05 eV wide. Within that stretch it comes nearest at 7.99 eV, where ε is 0.05 + 2.7i across c and −0.05 + 2.8i along c."]}, "run_times": {"this_property": ["r²SCAN single point with independent-particle optics (9 atoms, 648 k-points, 172 bands, k·p interpolation between the k-points, spin-polarised): 5.5 min on 4 vCPUs (AMD EPYC)."]}}